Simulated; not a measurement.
{"formula": "NaHgSb", "space_group": "P6_3mc", "property": "optical response and colour of a metal", "method": {"name": "r²SCAN+rVV10", "program": "dft", "known_error": "In our tests on 21 metals, its reflectance near 633 nm missed the measured one by 4 percentage points in the median, but by 19 to 28 in copper, TiN and AuAl₂, and in an earlier test by 38 in VN."}, "notes": ["The spectrum is that of independent particles, without local fields or spin–orbit coupling. The free electrons' damping isn't calculated, but taken as 0.1 eV. The transitions between bands are smeared by 0.1 eV, and their lifetimes, which would smooth peaks and dips, are left out.", "A reflectance is a flat surface's at normal incidence, and the colour is that of its mirror reflection in daylight. They and ε are means over polarisations. The film is free-standing and has that mean ε, and the sunlight is AM1.5G. The sphere is far smaller than the wavelength, and a value for a range is a mean over photon energy."], "caution": "Some of these results are doubtful; see the notes after them.", "values": {"unscreened_plasma_energy_of_free_electrons_eV": null, "polarisation_of_plasmon_and_onset": "none, as they are those of the mean ε", "lowest_plasmon_eV": null, "interband_onset_eV": null, "reflectance_percent": {"450 nm": 56, "550 nm": 52, "633 nm": 49, "650 nm": 48}, "permittivity_at_633_nm": {"ε1": 17, "ε2": 19}, "interband_ε2": {"0.5 eV": 4.6, "0.75 eV": 6.2, "1 eV": 10, "1.25 eV": 12, "1.5 eV": 13, "2 eV": 20, "3 eV": 14, "5 eV": 6.7}, "colour_CIELAB": {"L*": 77, "a*": -1, "b*": -4, "C*": 4}, "sunlight_absorbed_by_an_opaque_piece_percent": 52, "daylight_through_a_10_nm_film_percent": 18, "width_of_hyperbolic_range_eV": 0.0, "absorption_of_a_small_sphere_in_water_um2_per_um3": {"400 to 700 nm": 11, "700 to 1350 nm": 2.6}, "mean_interband_ε2_from_800_to_2500_nm": 9.5}, "structure": {"cell": {"a": 4.789, "c": 7.734}, "sites": [["Na", "2a", 0, 0, 0], ["Hg", "2b", "1/3", "2/3", 0.18], ["Sb", "2b", "1/3", "2/3", 0.7892]], "relaxed_in": "r²SCAN+rVV10", "starting_structure": "a calculated one from the Open Quantum Materials Database"}, "ground_state": {"method": "r²SCAN+rVV10", "program": "dft", "energy_above_hull_meV_per_atom": 0, "magnetic_order": "none"}, "notes_on_the_results": {"notes": ["In this method it is a semimetal, whose few free carriers depend on how the Fermi level is smeared. Their plasma energy comes out about 0.9 eV (1.0 across c and 0.6 along c), which is too rough to count as a value, and the plasmon gets none either.", "Up to 8 eV, the mean ε₂ of the transitions between bands has local peaks of 25 at 2.5 eV and 14 at 3.9 eV. It is already over 1 at 0.3 eV, the lowest energy that is looked at, so no onset is given.", "At 633 nm, depending on the polarisation, it reflects 47% across c and 53% along c, a contrast of 5 points by the unrounded values.", "Between 0.5 and 5 eV, a small sphere of it in water absorbs with its most prominent peak at 3.40 eV, where its cross-section for each volume is 34 μm² per μm³ and ε is −2.6 + 11i for the polarisation that absorbs most. By 5 eV that cross-section has risen further, to 78. The sphere's plasmon needs ε₁ near −3.5 and a small ε₂.", "From 2.85 eV to 3.09 eV, ε₁ is negative for one polarisation and positive for another, and that is the widest of several such stretches. But to count as hyperbolic it has to be larger in size than ε₂ in both, and no such range is 0.05 eV wide. Within that stretch it comes nearest at 3.00 eV, where ε is 1.2 + 17i across c and −4.4 + 9.1i along c.", "The remaining notes are on the crystal's structure and ground state.", "Only estimates put some other structures of this formula higher, so one may still be lower. They rest partly on a stored DFT result in the DFT code's r²SCAN, shifted by a fit to the scale of the DFT code's r²SCAN+rVV10, and partly on structures that a learned potential relaxed, and DFT didn't."]}, "run_times": {"this_property": ["r²SCAN+rVV10 single point with independent-particle optics (6 atoms, 486 k-points, 88 bands, k·p interpolation between the k-points): 64 s on 4 vCPUs (Intel Xeon)."]}}